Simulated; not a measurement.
{"formula": "Yb5Sn3", "space_group": "P6_3/mcm", "property": "magnetic ground state among collinear orders", "method": {"name": "r²SCAN", "program": "dft", "known_error": "On compounds of Ce, Yb and the actinides in our tests, it told rightly whether a magnet has a net moment or is an antiferromagnet in 29 of 41, and gave moments to 30 of 43 that have no magnetic order. Its competing phases and elements may have used any of our builds. Put on one zero, their energies agreed within 0.13 meV per atom in nine of ten, but about one magnetic run in fifty ended in another state."}, "notes": ["The moments are spins alone, and a site's is that within a sphere whose radius is about 0.4 of its atom's shortest bond.", "A label such as Yb1 counts that element's sites, in the structure's order.", "The values with spin–orbit coupling rest on a further run, with no atom moved and the spins started along c. All the others leave it out.", "r²SCAN binds trivalent Yb too weakly, by about 0.6 eV for each Yb atom beyond its usual error, and divalent YbCl₂ by 0.4, in our tests against measurement. It also puts Yb's filled 4f levels too high, which narrows the gap of a compound of divalent Yb or closes it."], "caution": "Some of these results are doubtful; see the notes after them.", "structure": {"cell": {"a": 9.1, "c": 6.723}, "sites": [["Yb", "4d", "1/3", "2/3", 0], ["Yb", "6g", 0.2756, 0, 0.25], ["Sn", "6g", 0.6225, 0, 0.25]], "relaxed_in": "r²SCAN", "starting_structure": "a calculated one from the Materials Project"}, "values": {"magnetic_order": "ferrimagnetic", "kind_of_order_is_decided_in_this_method": false, "net_moment_μB_per_formula_unit": 0.94, "magnetisation_T": 0.045, "site_moments_μB": {"Yb1": [0.27, -0.25], "Yb2": [0.28, -0.27]}, "spin_polarisation_at_fermi_level_percent": -51, "with_spin_orbit": {"sizes_of_spin_moments_μB": {"Yb": 0.18}, "net_spin_moment_μB_per_formula_unit": 0.62}, "without_it_on_the_same_k_points": {"sizes_of_spin_moments_μB": {"Yb": 0.27}, "net_spin_moment_μB_per_formula_unit": 0.92}, "list_of_orders": [{"order": "the ground state's order (spins opposed in half of the Yb1–Yb1 pairs at 3.36 Å and 1/3 of the Yb1–Yb2 pairs at 3.73 Å)", "energy_meV_per_magnetic_atom": -1.3}, {"order": "spins opposed in half of the Yb1–Yb1 pairs at 3.36 Å and 5/12 of the Yb1–Yb2 pairs at 3.73 Å", "energy_meV_per_magnetic_atom": -1.2}, {"order": "spins opposed in half of the Yb1–Yb1 pairs at 3.36 Å and 1/4 of the Yb1–Yb2 pairs at 3.73 Å", "energy_meV_per_magnetic_atom": -1.1}, {"order": "spins opposed in all of the Yb1–Yb1 pairs at 3.36 Å and half of the Yb1–Yb2 pairs at 3.73 Å", "energy_meV_per_magnetic_atom": -0.6}, {"order": "parallel spins", "energy_meV_per_magnetic_atom": 0}]}, "ground_state": {"method": "r²SCAN", "program": "dft", "energy_above_hull_meV_per_atom": 10}, "notes_on_the_results": {"notes": ["By their coarse meshes of k-points, the list's energies can be several meV off.", "The polarisation is averaged over about 0.1 eV, and is negative since it favours the minority spin.", "The magnetic order is undecided, since the lowest states are too close to rank with confidence. One of them has opposed spins and no net moment, and the values are for another. Spins are opposed in half of the Yb1–Yb1 pairs at 3.36 Å and in 1/3 of the Yb1–Yb2 pairs at 3.73 Å. DFT often gives a metal weak moments that the real one lacks, so this one's may not be real.", "This is the lowest state found from 52 collinear starts. The list's distances and energies, per Yb, are from rougher runs with fewer k-points, on the structure relaxed from parallel spins. With the full k-points, and relaxed only where that promised a gain, this state lies 1.2 meV per Yb below parallel spins. Relaxing this order promised next to no gain, so its structure is the one to which the parallel start relaxed. The list leaves out further states, from −1.0 up.", "Spin–orbit coupling takes the ground state's density of states at the Fermi level from 2.57 to 5.51 per eV per atom. So large a change may come from a sharp peak, and is then unreliable."]}}